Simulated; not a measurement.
{"formula": "Fe2CoZnN", "space_group": "P4/mmm", "property": "relaxed structure and formation energy", "method": {"name": "r²SCAN", "program": "dft", "known_error": "On magnetic metals in our tests, it missed measured formation enthalpies by 0.08 eV per atom and volumes by 2% on average. Its competing phases and elements may have used any of our builds. Put on one zero, their energies agreed within 0.13 meV per atom in nine of ten, but about one magnetic run in fifty ended in another state."}, "notes": ["A learned potential took the relaxation's first steps, and DFT finished it. No distortion of lower symmetry was looked for, except any that an order of spins or orbitals brings, so the crystal may be unstable against one.", "The hull is built from a list of measured and predicted phases of these elements, in the same method. Most of those were relaxed by a learned potential and then loosely by DFT, which in a few left the potential's cell as it was.", "In our tests the cohesive energies of 22 transition metals missed by 0.4 eV per atom on average, and a compound carries its elements' errors in proportion.", "The states at the Fermi level are averaged over about 0.1 eV.", "Our list of phases has no other structure of this formula, so none was compared.", "r²SCAN can give a metal moments that are too large, or that the real one lacks, and can choose the wrong order."], "values": {"formation_energy_eV_per_atom": -0.072, "energy_above_hull_meV_per_atom": 81, "cohesive_energy_eV_per_atom": 4.14, "band_gap_eV": 0.0, "states_at_fermi_level_per_eV_per_atom": 0.54, "unenhanced_sommerfeld_coefficient_mJ_per_K2_per_mol_of_atoms": 1.26, "density_g_per_cm3": 7.73, "volume_Å3_per_atom": 10.74, "magnetic_order": "ferromagnetic", "kind_of_order_is_decided_in_this_method": true, "net_moment_μB_per_formula_unit": 5.93, "dimensions_of_bonding": 3, "is_polar": false, "nearest_neighbours_Å": {"Co–N": 1.88, "Fe–N": 1.89, "Fe–Zn": 2.67}, "neighbours": {"Fe": "2 N at 1.89 Å (180° apart), 4 Co at 2.67 Å, 4 Zn at 2.67 Å and 4 Fe at 2.67 Å", "Co": "2 N at 1.88 Å (180° apart), 8 Fe at 2.67 Å and 4 Zn at 2.67 Å", "Zn": "8 Fe at 2.67 Å and 4 Co at 2.67 Å [cuboctahedron]", "N": "2 Co at 1.88 Å and 4 Fe at 1.89 Å [NCo₂Fe₄ octahedron]"}, "shortest_distances_of_other_pairs_Å": {"Co–Co": 3.77, "Zn–Zn": 3.77}, "lowest_mixture_of_other_formulas": [{"formula": "FeN", "space_group": "F-43m", "share_of_atoms": 0.4, "formation_energy_eV_per_atom": -0.15, "structure_is_from": "the Materials Project"}, {"formula": "FeCo", "space_group": "Pm-3m", "share_of_atoms": 0.262, "formation_energy_eV_per_atom": -0.219, "structure_is_from": "the Materials Project"}, {"formula": "CoZn13", "space_group": "C2/m", "share_of_atoms": 0.215, "formation_energy_eV_per_atom": -0.047, "structure_is_from": "the Materials Project"}, {"formula": "Fe9Co7", "space_group": "Pm-3m", "share_of_atoms": 0.123, "formation_energy_eV_per_atom": -0.205, "structure_is_from": "the Materials Project"}], "energy_above_that_mixture_meV_per_atom": 81}, "structure": {"cell": {"a": 3.774, "c": 3.769}, "sites": [["Fe", "2e", 0, 0.5, 0.5], ["Co", "1a", 0, 0, 0], ["Zn", "1c", 0.5, 0.5, 0], ["N", "1b", 0, 0, 0.5]], "relaxed_in": "r²SCAN", "before_relaxation": {"source": "a calculated one from the Open Quantum Materials Database", "space_group": "P4/mmm", "cell": {"a": 3.767, "c": 3.78}, "sites": [["Fe", "2e", 0, 0.5, 0.5], ["Co", "1a", 0, 0, 0], ["Zn", "1c", 0.5, 0.5, 0], ["N", "1b", 0, 0, 0.5]]}}, "notes_on_the_results": {"notes": ["The formation energy is relative to ferromagnetic bcc Fe, ferromagnetic fcc Co (lower in r²SCAN than its usual form), hcp Zn and N₂ molecules."]}, "run_times": {"relaxation_and_ground_state": ["The learned potential PET-OMat, first guess at the structure, which DFT may not use (5 atoms): 13 s on 4 vCPUs (AMD EPYC).", "r²SCAN single point, 15 runs: from 6 s (5 atoms, 864 k-points, light settings) to 31 s (10 atoms, 432 k-points, spin-polarised, light settings) on 4 vCPUs (AMD EPYC), summing to 3.8 min.", "r²SCAN single point, 5 runs (spin-polarised): from 7 s (10 atoms, 432 k-points, light settings) to 39 s (20 atoms, 480 k-points) on 16 vCPUs (AMD EPYC), summing to 88 s.", "r²SCAN relaxation (5 atoms, 686 k-points, spin-polarised, 6 steps): 17 s on 4 vCPUs (AMD EPYC).", "r²SCAN relaxation, 3 runs (spin-polarised): from 17 s (10 atoms, 7×7×7 k-mesh, 6 steps) to 81 s (20 atoms, 196 k-points, 10 steps) on 16 vCPUs (AMD EPYC), summing to 2.0 min.", "r²SCAN single point, 3 runs (5 atoms, spin-polarised, light settings): from 25 s to 79 s (both of those: 686 k-points) on 4 vCPUs (AMD EPYC), summing to 2.5 min.", "r²SCAN single point with band energies (5 atoms, 1,458 k-points, bands at 322 k-points, spin-polarised): 11 s on 16 vCPUs (AMD EPYC).", "Together these used 86 vCPU-minutes."]}}